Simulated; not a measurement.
{"formula": "SrZrTeO6", "space_group": "P-31c", "property": "band gap", "method": {"name": "HSE06, without phonons or spin–orbit coupling, but for the values that name the coupling", "program": "dft"}, "notes": ["The change that spin–orbit coupling makes to the gap is from HSE06 made self-consistent with it."], "structure": {"cell": {"a": 5.418, "c": 10.512}, "sites": [["Sr", "2b", 0, 0, 0], ["Zr", "2c", "1/3", "2/3", 0.25], ["Te", "2d", "2/3", "1/3", 0.25], ["O", "12i", 0.0242, 0.3891, 0.6465]], "relaxed_in": "r²SCAN", "starting_structure": "a calculated one from the Alexandria database"}, "values": {"band_gap_eV": 4.81, "gap_type": "indirect", "valence_top_at": "M", "conduction_bottom_at": "Γ", "least_direct_gap_eV": 4.94, "least_direct_gap_at": "Γ", "band_gap_with_spin_orbit_eV": 4.81, "least_direct_gap_with_spin_orbit_eV": 4.93}, "ground_state": {"method": "r²SCAN", "program": "dft", "energy_above_hull_meV_per_atom": 21, "band_gap_eV": 3.68, "band_gap_with_spin_orbit_eV": 3.68, "magnetic_order": "none"}, "notes_on_the_results": {"on_the_method": {"known_error": "In our tests on crystals other than halides to which it gave 4 to 6 eV, HSE06 missed 14 measured band gaps by 0.4 eV on average, nearly always too narrow, and 28 edges of absorption by as much, either way."}}, "run_times": {"this_property": ["HSE06 single point (18 atoms, 32 k-points): 14 s on 16 vCPUs (AMD EPYC).", "HSE06 single point with band energies (18 atoms, 18 k-points, bands at 1 k-point): 14 s on 16 vCPUs (AMD EPYC).", "HSE06+SOC single point with band energies (18 atoms, 18 k-points, bands at 1 k-point): 2.0 min on 16 vCPUs (AMD EPYC).", "Together these used 39 vCPU-minutes."]}}